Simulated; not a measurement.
{"material": "ZrO2 with La on 6.25% of the cation sites and compensating vacancies on 1.56% of the O sites, as a (001) film at -3% biaxial strain", "series": ["Fluorite oxides with 2 La on cation sites and 1 anion vacancy, in a cell of 32 formula units, as a (001) film at -3% strain: the host changes", "ZrO2 with 2 X on cation sites and 1 anion vacancy, in a cell of 32 formula units, as a (001) film at -3% strain: the element X changes", "ZrO2 with 2 La on cation sites and 1 anion vacancy, in a cell of 32 formula units, as a (001) film: the strain changes"], "method": "Plane-wave PAW DFT in our DFT code, with static nuclei, in a neutral periodic cell of 32 formula units, Zr30La2O63. Structures were searched with the learned potential PET-MAD, which also proposed the steps, and relaxed on r²SCAN+rVV10's forces at the k-point (¼, ¼, ¼). Values in r²SCAN, PBEsol and LDA are each relaxed again in that functional, on its own lattice, and HSE06's are single points on the r²SCAN+rVV10 structures. Energies, gaps and charges are taken on four k-points that include Γ, after a search for lower electronic states, which also tries spin in the main method, and in the others if the gap is narrow. A gap is between the last filled and the first empty level there, a defect's included. The smooth cutoff is centred at 570 eV, or 510 eV in HSE06. The film is a bulk cell with no surfaces, whose plane is held at this strain from the same composition's stress-free polar phase (positive is tensile). It can stretch and shear out of that plane. The polar phase's long axis is a, its polar and spacer layers alternate along b, and its polar axis is c. Space groups are those of the pure oxides. The starting state was tested for a plateau by relaxing its atoms further, towards 0.001 eV/Å, and then its cell if they moved, and any fall of over 0.5 meV per formula unit was kept. The reversed states and any minimum on a route weren't tested so. The cations are in one fixed quasi-random arrangement. Coordinations are Hoppe's effective ones, with their weighted bond lengths. The dopants' and vacancies' sites aren't searched again in the reversed state, so it can differ in energy. Uniform reversal is a climbing elastic band on which the rows of anions along c are held in step, as is the ions' net shift along a and b. The atoms are otherwise free. A barrier is its top over the starting state. That top wasn't tested for a second unstable direction, so a lower way may lie beside it. The polarisation is half the charge that a reversal moves along c, by Berry phases. Those phases, and the images' and the reversed state's energies, are at (¼, ¼, ¼). The steepest slope is the field along c at which the band's own path would run downhill throughout. Nothing is relaxed in a field, so it only estimates the intrinsic coercive field. Real films switch by nuclei and moving walls, at lower fields. The free path holds no atoms, and its barrier depends on the cell's size. It was searched with PET-MAD, on which its way between the saddles rests. The other methods have only the saddle that is highest in the main one.", "known_errors": ["The checks against measurements give mean differences, for r²SCAN+rVV10 unless another method is named. Our marks were set beforehand. A value's is in brackets, and changes between compositions or stresses have to be within 50% of their size, with 80% going the right way.", "The polarisation by the tetragonal route, against spontaneous ones inferred from Y-doped HfO2 films: 12% off on 3 values (mark 20%). This met our marks.", "That polarisation, against √3 times the remanent one of (111) HfO2 films with Ce, Y or Zr: 2.1 times as large on 5 values (mark 20%); the changes are 46% off; 2 of 2 go the right way. This missed our marks. A remanent value counts only the part of a film that is polar and switches.", "The steepest slope of a uniform reversal's energy against its polarisation, on the route where it's least, against the coercive fields along c of (111) HfO2 films with Ce, Y or Zr: 7.7 times as large on 5 values (mark 50%). This missed our marks. Films switch by nuclei and moving walls.", "Barriers have no measured values. Other dopants weren't checked, nor the effects of vacancies or strain.", "VASP's r²SCAN+rVV10 differs by 4% on 22 barriers (of 74 meV per formula unit on average).", "In undoped crystals, on 24 barriers (of 106 meV per formula unit on average), the differences from the RPA are 5% for r²SCAN+rVV10, 7% for r²SCAN, 5% for PBEsol, 9% for LDA and 12% for HSE06.", "The free path is searched twice, the second time harder, and the lower sound one is kept. ", "Our DFT code warns that the Berry phases' mesh is coarse, but 2×2×4 k-points changed 15 polarisations by 0.3% at most.", "Another quasi-random arrangement of the dopants changed 48 uniform barriers by 11% on average, and 37 meV per formula unit at most."], "doubts": ["Some of these results are doubtful; see the notes after them."], "starting_state": {"r²SCAN+rVV10": {"a_b_c_A": [5.141, 4.934, 5.244], "angles_deg": [89.9, 90.1, 90.0], "volume_per_cation_site_A3": 33.25, "by_element": {"La": {"coordination": 6.8, "bond_A": 2.399, "bader_charge_e": 2.13}, "Zr": {"coordination": 6.6, "bond_A": 2.122, "bader_charge_e": 2.67}, "O": {"coordination": 3.3, "bond_A": 2.124, "bader_charge_e": -1.34}}, "mean_anion_shifts_from_fluorite_A": {"tetragonal_along_a": 0.338, "polar_along_c": 0.312, "antipolar_along_c": 0.313}, "mean_stress_in_the_plane_GPa": -12.9}, "gap_eV": {"r²SCAN+rVV10": 4.02, "HSE06": 5.11}}, "uniform_reversal": {"by the tetragonal structure": {"motion": "The threefold oxygens go back through their fluorite sites, and the same layers end polar.", "no_band_to_a_reversed_state": "In r²SCAN+rVV10 the reversed state relaxed to a structure nearer to the tetragonal phase. It ended 0.34 Å rms from the pure tetragonal phase, with 4 atoms over 0.7 Å from its sites, and 19% of the way to the polar phase.", "r²SCAN+rVV10": {"tetragonal_minimum": "a distorted one, in which only 61% of the Hf and Zr that could have eight bonds keep them", "anions'_mean_travel_against_the_cations_A": 0.294, "effective_charge_of_an_anion_over_that_travel_e": -2.07, "images": {"charge_switched_uC_per_cm2": [0.0, 7.4, 14.9, 25.1, 36.2, 47.9, 57.9], "energy_meV_per_formula_unit": [0.0, 13.8, 37.9, 48.1, 39.3, 12.3, -3.4], "largest_force_left_eV_per_A": 0.07}}, "top": {"r²SCAN+rVV10": {"a_b_c_A": [5.141, 4.934, 5.252], "angles_deg": [89.6, 89.5, 90.0], "volume_per_cation_site_A3": 33.3, "by_element": {"La": {"coordination": 7.6, "bond_A": 2.417, "bader_charge_e": 2.14}, "Zr": {"coordination": 6.5, "bond_A": 2.115, "bader_charge_e": 2.68}, "O": {"coordination": 3.3, "bond_A": 2.122, "bader_charge_e": -1.34}}, "mean_anion_shifts_from_fluorite_A": {"tetragonal_along_a": 0.265, "polar_along_c": 0.178, "antipolar_along_c": 0.157}, "mean_stress_in_the_plane_GPa": -14.8}, "gap_eV": {"r²SCAN+rVV10": 4.21, "HSE06": 5.34}}}, "with the layers changing roles": {"motion": "The spacer layers turn polar as the polar ones turn into spacers. Halfway is the Pbcn structure, or the tetragonal one where the antipolar shift vanishes.", "barrier_meV_per_formula_unit": {"r²SCAN+rVV10": 54.5, "r²SCAN": 48.0, "HSE06": 45.5}, "polarisation_uC_per_cm2": {"r²SCAN+rVV10": 58.3, "r²SCAN": 51.5}, "steepest_slope_as_a_field_there_and_back_MV_per_cm": {"r²SCAN+rVV10": [9.2, 3.1], "r²SCAN": [9.8, 3.5]}, "reversed_state's_energy_meV_per_formula_unit": {"r²SCAN+rVV10": 47.4, "r²SCAN": 42.6}, "antipolar_shift_near_halfway_A": {"r²SCAN+rVV10": 0.02, "r²SCAN": 0.02}, "r²SCAN+rVV10": {"anions'_mean_travel_against_the_cations_A": 0.593, "effective_charge_of_an_anion_over_that_travel_e": -2.07, "images": {"charge_switched_uC_per_cm2": [0.0, 8.6, 18.1, 29.1, 41.0, 57.2, 57.1, 63.8, 73.1, 83.3, 89.8, 104.8, 116.5], "energy_meV_per_formula_unit": [0.0, 10.1, 27.3, 36.1, 33.2, 24.6, 28.6, 28.2, 38.9, 51.7, 54.4, 53.5, 47.4], "largest_force_left_eV_per_A": 0.07}}, "top": {"r²SCAN+rVV10": {"a_b_c_A": [5.141, 4.934, 5.237], "angles_deg": [89.8, 90.9, 90.0], "volume_per_cation_site_A3": 33.21, "by_element": {"La": {"coordination": 7.1, "bond_A": 2.373, "bader_charge_e": 2.12}, "Zr": {"coordination": 6.6, "bond_A": 2.122, "bader_charge_e": 2.68}, "O": {"coordination": 3.3, "bond_A": 2.129, "bader_charge_e": -1.34}}, "mean_anion_shifts_from_fluorite_A": {"tetragonal_along_a": 0.27, "polar_along_c": -0.138, "antipolar_along_c": 0.146}, "mean_stress_in_the_plane_GPa": -15.1}, "gap_eV": {"r²SCAN+rVV10": 3.93, "HSE06": 5.04}}}, "across the cation planes": {"motion": "The threefold oxygens go on through a plane of cations, by the Pbcm structure. That moves charge the opposite way to the other two routes.", "barrier_meV_per_formula_unit": {"r²SCAN+rVV10": 94.9, "r²SCAN": 104.1, "PBEsol": 96.4, "LDA": 97.7, "HSE06": 118.3}, "polarisation_uC_per_cm2": {"r²SCAN+rVV10": 61.9, "r²SCAN": 62.7, "PBEsol": 62.9, "LDA": 64.7}, "steepest_slope_as_a_field_there_and_back_MV_per_cm": {"r²SCAN+rVV10": [16.5, 17.3], "r²SCAN": [18.5, 19.2], "PBEsol": [18.9, 17.0], "LDA": [20.4, 17.1]}, "reversed_state's_energy_meV_per_formula_unit": {"r²SCAN+rVV10": 6.7, "r²SCAN": 6.4, "PBEsol": 5.6, "LDA": 5.7}, "r²SCAN+rVV10": {"anions'_mean_travel_against_the_cations_A": 0.672, "effective_charge_of_an_anion_over_that_travel_e": -1.94, "images": {"charge_switched_uC_per_cm2": [0.0, 6.8, 14.5, 22.5, 30.9, 40.0, 49.3, 55.8, 59.7, 65.8, 73.3, 78.7, 90.6, 99.6, 108.5, 116.9, 123.8], "energy_meV_per_formula_unit": [0.0, 5.6, 24.6, 51.4, 73.5, 88.8, 94.6, 90.9, 84.7, 68.3, 91.3, 95.2, 80.5, 54.5, 28.6, 11.6, 6.7], "largest_force_left_eV_per_A": 0.07}}, "top": {"r²SCAN+rVV10": {"a_b_c_A": [5.141, 4.934, 5.23], "angles_deg": [90.2, 90.3, 90.0], "volume_per_cation_site_A3": 33.17, "by_element": {"La": {"coordination": 6.5, "bond_A": 2.389, "bader_charge_e": 2.12}, "Zr": {"coordination": 6.2, "bond_A": 2.118, "bader_charge_e": 2.66}, "O": {"coordination": 3.1, "bond_A": 2.116, "bader_charge_e": -1.33}}, "mean_anion_shifts_from_fluorite_A": {"tetragonal_along_a": 0.393, "polar_along_c": 0.732, "antipolar_along_c": 0.717}, "mean_stress_in_the_plane_GPa": -7.9}, "gap_eV": {"r²SCAN+rVV10": 3.68, "HSE06": 4.75}}}}, "easiest_uniform_route": {"r²SCAN+rVV10": "with the layers changing roles", "r²SCAN": "with the layers changing roles", "HSE06": "with the layers changing roles"}, "lowest_free_path_found": {"search": "PET-MAD relaxed 8 paths, towards 2 reversed states. The one that was kept, by its r²SCAN+rVV10 top, began as the route across the cation planes, taken by single rows of oxygen. It has 6 high summits in PET-MAD, of which r²SCAN+rVV10 refined 1.", "barrier_meV_per_formula_unit": {"r²SCAN+rVV10": 22.5, "r²SCAN": 23.8, "PBEsol": 23.2, "LDA": 25.3, "HSE06": 27.1}, "PET-MAD": {"deepest_well_on_the_way_under_both_polar_states_meV_per_formula_unit": 27}, "r²SCAN+rVV10": {"barrier_eV_per_cell": 0.72, "barrier_over_the_lowest_uniform_one": 0.41, "rows_of_oxygen_at_the_top": {"under a fifth of the way": 7, "on their way": 1, "over four fifths of the way": 0}}, "top": {"r²SCAN+rVV10": {"a_b_c_A": [5.141, 4.934, 5.237], "angles_deg": [90.9, 90.1, 90.0], "volume_per_cation_site_A3": 33.21, "by_element": {"La": {"coordination": 6.3, "bond_A": 2.382, "bader_charge_e": 2.12}, "Zr": {"coordination": 6.5, "bond_A": 2.118, "bader_charge_e": 2.67}, "O": {"coordination": 3.2, "bond_A": 2.119, "bader_charge_e": -1.34}}, "mean_anion_shifts_from_fluorite_A": {"tetragonal_along_a": 0.351, "polar_along_c": 0.376, "antipolar_along_c": 0.382}, "mean_stress_in_the_plane_GPa": -12.5}, "gap_eV": {"r²SCAN+rVV10": 3.94, "HSE06": 5.03}}}, "changes": {"from": "ZrO2 with La on 6.25% of the cation sites and compensating vacancies on 1.56% of the O sites, as a (001) film at 0% biaxial strain", "the barrier to uniform reversal with the layers changing roles, in meV per formula unit": {"r²SCAN+rVV10": 22.1, "r²SCAN": 15.2, "HSE06": 15.1, "methods_agree_on_the_sign": "yes among these, but there is no value in PBEsol and LDA", "note": "The other case's record lists a doubt on this."}, "the barrier to uniform reversal across the cation planes, in meV per formula unit": {"r²SCAN+rVV10": -31.4, "r²SCAN": -33.6, "PBEsol": -32.7, "LDA": -29.2, "HSE06": -37.4, "methods_agree_on_the_sign": "yes"}, "the barrier on the lowest free path found, in meV per formula unit": {"r²SCAN+rVV10": -3.6, "r²SCAN": -1.1, "LDA": 6.1, "HSE06": 2.9, "methods_agree_on_the_sign": "no among these, but there is no value in PBEsol", "note": "The other case's record lists a doubt on this. The two paths lead to different reversed states, by different routes, which the methods can rank differently."}, "the polarisation that reverses across the cation planes, in μC/cm²": {"r²SCAN+rVV10": -3.6, "r²SCAN": -4.3, "PBEsol": -3.0, "LDA": -1.2, "methods_agree_on_the_sign": "yes"}}, "r²SCAN+rVV10_structure_at_the_top_with_the_layers_changing_roles": {"cell_A": [[10.282, 0.0, 0.0], [0.0, 9.868, 0.0], [-0.165, 0.034, 10.473]], "fractional_positions": {"La": "0.0007 0.9933 0.0296; 0.2486 0.4942 0.2665", "Zr": "0.0093 0.0019 0.5265; 0.9793 0.2625 0.2842; 0.9922 0.2620 0.7819; 0.0003 0.5037 0.0210; 0.0210 0.4908 0.5336; 0.9858 0.7565 0.2874; 0.9927 0.7542 0.7704; 0.2352 0.9954 0.2864; 0.2409 0.9900 0.7727; 0.2433 0.2305 0.0026; 0.2697 0.2606 0.5328; 0.2414 0.4963 0.7866; 0.2635 0.7649 0.0339; 0.2627 0.7557 0.5296; 0.5033 0.0137 0.0323; 0.5158 0.9969 0.5349; 0.4969 0.2462 0.2848; 0.4946 0.2629 0.7827; 0.5059 0.5219 0.0116; 0.5121 0.5017 0.5302; 0.4930 0.7676 0.2846; 0.4899 0.7661 0.7822; 0.7437 0.0059 0.2776; 0.7437 0.9932 0.7803; 0.7536 0.2471 0.0199; 0.7634 0.2626 0.5342; 0.7302 0.5008 0.2782; 0.7450 0.4988 0.7793; 0.7557 0.7540 0.0256; 0.7630 0.7578 0.5263", "O": "0.1662 0.1081 0.1302; 0.0723 0.0995 0.3599; 0.1758 0.1010 0.6108; 0.1127 0.1216 0.8696; 0.0887 0.3588 0.1481; 0.1313 0.3520 0.4162; 0.1205 0.3604 0.6622; 0.1338 0.3696 0.9059; 0.1668 0.5972 0.0852; 0.0836 0.6104 0.3847; 0.1735 0.6071 0.6292; 0.0794 0.5975 0.8557; 0.1225 0.8430 0.1656; 0.1384 0.8666 0.4103; 0.1095 0.8670 0.6515; 0.1421 0.8545 0.8916; 0.4008 0.1799 0.1201; 0.3317 0.1507 0.3731; 0.4241 0.1479 0.6309; 0.3559 0.1310 0.8751; 0.3995 0.3827 0.4071; 0.3664 0.3952 0.6565; 0.3825 0.3822 0.9114; 0.4071 0.6476 0.1338; 0.3426 0.6574 0.3844; 0.4240 0.6501 0.6296; 0.3509 0.6384 0.8845; 0.3617 0.9064 0.1514; 0.3910 0.8984 0.4040; 0.3643 0.8905 0.6523; 0.3869 0.8879 0.9048; 0.6387 0.1359 0.1451; 0.5875 0.1035 0.3835; 0.6717 0.1086 0.6297; 0.6052 0.1302 0.8916; 0.5471 0.3979 0.1591; 0.6439 0.3603 0.3958; 0.6134 0.3629 0.6488; 0.6342 0.3819 0.9008; 0.6573 0.6189 0.1256; 0.5814 0.6103 0.3770; 0.6738 0.6049 0.6233; 0.6037 0.6303 0.8768; 0.6030 0.8812 0.1527; 0.6405 0.8663 0.4033; 0.6145 0.8629 0.6567; 0.6322 0.8828 0.9088; 0.8804 0.1411 0.1489; 0.8334 0.1459 0.3909; 0.9233 0.1521 0.6292; 0.8512 0.1325 0.8841; 0.8299 0.3884 0.1487; 0.8862 0.3979 0.4065; 0.8680 0.3940 0.6583; 0.8830 0.3752 0.9045; 0.9166 0.6462 0.1274; 0.8251 0.6524 0.3661; 0.9206 0.6494 0.6141; 0.8462 0.6274 0.8884; 0.8462 0.8771 0.1609; 0.8887 0.8911 0.4036; 0.8605 0.8948 0.6469; 0.8759 0.8686 0.8868"}}, "notes_on_the_results": {"doubts": ["In PBEsol, the reversed state of the route with the layers changing roles relaxed to a structure nearer to the tetragonal phase. It ended 0.18 Å rms from the pure tetragonal phase, with 1 atom over 0.7 Å from its sites, and 12% of the way to the polar phase.", "In LDA, the reversed state of the route with the layers changing roles relaxed to a structure nearer to the tetragonal phase. It ended 0.18 Å rms from the pure tetragonal phase, with 1 atom over 0.7 Å from its sites, and 14% of the way to the polar phase.", "In PET-MAD the free path passes through a structure 27 meV per formula unit below both polar states. The barrier that is given counts from the start, and the climb out of that structure is larger."]}, "run_times": ["tighter r²SCAN+rVV10 relaxations of the phases in our DFT code, 6 runs (95 atoms): 56 to 103 s each on 8 vCPUs (AMD EPYC, AMD EPYC 9755).", "one route's r²SCAN+rVV10 relaxations and elastic bands in our DFT code, with starts and steps from PET-MAD, 3 runs (95 atoms): 885 to 3,916 s each on 8 vCPUs (AMD EPYC 9755).", "a search for paths with PET-MAD, and its r²SCAN+rVV10 saddles in our DFT code, 2 runs (95 atoms): 915 to 1,480 s each on 16 vCPUs (Intel Xeon 6975P-C).", "r²SCAN+rVV10 single points in our DFT code, with a search for lower electronic states and Bader charges (95 atoms): 1,906 s on 8 vCPUs (Intel Xeon 6975P-C).", "the phases, bands and saddle relaxed again in r²SCAN, in our DFT code, with steps from PET-MAD (95 atoms): 1,816 s on 8 vCPUs (AMD EPYC 9755).", "tighter r²SCAN relaxations of the phases in our DFT code (95 atoms): 320 s on 8 vCPUs (AMD EPYC 9755).", "r²SCAN single points in our DFT code, with a search for lower electronic states (95 atoms): 687 s on 8 vCPUs (AMD EPYC 9755).", "the phases, bands and saddle relaxed again in PBEsol, in our DFT code, with steps from PET-MAD (95 atoms): 1,184 s on 8 vCPUs (AMD EPYC 9755).", "tighter PBEsol relaxations of the phases in our DFT code (95 atoms): 203 s on 8 vCPUs (AMD EPYC 9755).", "PBEsol single points in our DFT code, with a search for lower electronic states (95 atoms): 168 s on 8 vCPUs (AMD EPYC 9755).", "the phases, bands and saddle relaxed again in LDA, in our DFT code, with steps from PET-MAD (95 atoms): 1,715 s on 8 vCPUs (AMD EPYC 9755).", "tighter LDA relaxations of the phases in our DFT code (95 atoms): 230 s on 8 vCPUs (AMD EPYC 9755).", "LDA single points in our DFT code, with a search for lower electronic states (95 atoms): 166 s on 8 vCPUs (AMD EPYC 9755).", "HSE06 single points in our DFT code, with a search for lower electronic states, 2 runs (95 atoms): 12 to 62 s each on one H100.", "r²SCAN+rVV10 single points in our DFT code, with a search for lower electronic states and Berry phases (95 atoms): 1,776 s on 8 vCPUs (AMD EPYC 9755).", "r²SCAN single points in our DFT code, with a search for lower electronic states and Berry phases (95 atoms): 1,474 s on 8 vCPUs (AMD EPYC 9755).", "PBEsol single points in our DFT code, with a search for lower electronic states and Berry phases (95 atoms): 299 s on 8 vCPUs (AMD EPYC 9755).", "LDA single points in our DFT code, with a search for lower electronic states and Berry phases (95 atoms): 187 s on 8 vCPUs (AMD EPYC 9755)."]}